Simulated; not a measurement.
{"formula": "BiAmV2O8", "space_group": "I-4m2", "property": "orbital make-up of the electronic states", "method": {"name": "r²SCAN, with Löwdin's projections of the states", "program": "our DFT code", "known_error": "In our tests on 61 crystals, our DFT code and VASP agreed within 0.05 eV on a centre and 1 point on a share nine times in ten, but another choice of orbitals often changes a share by 10 to 60% of itself, and typically moves a centre by 0.1 eV, or by 0.3 for an early metal's d and 0.7 for a metal's p."}, "notes": ["Our DFT code projects the states on free atoms' orbitals, made orthogonal by Löwdin's method, and our own script averages over energy, so counts and shares are approximate.", "A shell's centre is the mean energy of the middle 80% of its filled states, over all its element's atoms, and its marks are the means around their 10% and 90% points. Its count includes its share of the bonds, so a formally empty shell has one too.", "What a shell has below the lowest energy that is counted, as in the 2s bands of N, O and F, is left out, so its count can be short.", "Energies are from the valence-band top, and states are counted down to −12 eV, or −17 for Bi 6s. A shell may have gaps between its marks, so its centre is a mean and needn't be a level. Weight in a distant band can pull a mark far out, and the centre too.", "In reality the 5f states of Am are much changed by spin–orbit coupling and by correlation, which are left out, so their figures are only a rough guide.", "The shares of the highest filled and the lowest empty state are means over any states that are degenerate with them. Those within 0.3 eV can differ, since a flatter band nearby can outweigh that state.", "The rest of the states lies in shells that aren't named, such as most elements' outer s, or in no orbital, as between the atoms. Most metals' empty p shells aren't projected on, so their neighbours' counts and shares take in part of that weight.", "The d shell of Am is wide enough to take in part of the neighbours' states, so its weight in the filled states can be too high.", "These states are calculated without spin–orbit coupling, which would split Bi 6p.", "The remaining notes are on the crystal's structure and ground state.", "Nearly all the compounds of Am from which the hull is built are copies of like elements' compounds, so a missing competing phase is likelier than usual.", "A partly filled 5f shell has several states in r²SCAN, and a calculation can end in one that is up to 0.1 eV per atom above the lowest, with another gap and another ranking of the magnetic orders. In our tests against measurement, r²SCAN bound trivalent americium too weakly, by about 0.8 eV for each Am atom, and tetravalent by 0.4. So it can make americium divalent where it really isn't.", "The ground state's moments on americium are the spins alone, without the orbital moments that spin–orbit coupling brings. In trivalent americium, the usual kind, the orbital moment cancels the spin, so americium may really have no moment.", "r²SCAN puts the filled 5f levels of americium too high and the empty ones too low, so the real gap may be much wider than r²SCAN's, as it was by 1.5 to 2 eV in our tests of three dioxides.", "The ground state's two gaps alone don't show whether spin–orbit coupling has inverted the bands.", "With spin–orbit coupling a gap in r²SCAN is usually too narrow, unless the bands are inverted, so it needn't be nearer the real one than the gap without.", "r²SCAN can choose the wrong magnetic order, or give one to a crystal that really has none."], "structure": {"cell": {"a": 7.306, "c": 6.426}, "sites": [["Bi", "2a", 0, 0, 0], ["Am", "2c", 0, 0.5, 0.25], ["V", "2b", 0, 0, 0.5], ["V", "2d", 0, 0.5, 0.75], ["O", "8i", 0.1809, 0, 0.6702], ["O", "8i", 0.3196, 0, 0.0801]], "relaxed_in": "r²SCAN", "starting_structure": "a guess, made by putting other elements into another crystal's structure, with its cell estimated from like compounds, by learned potentials and a fit to DFT's volumes"}, "values": {"filled_shells": {"Bi 6s": {"electrons_per_atom": 1.8, "centre_eV": -9.11, "lower_mark_eV": -10.7, "upper_mark_eV": -2.3}, "Bi 6p": {"electrons_per_atom": 1.1, "centre_eV": -5.7, "lower_mark_eV": -6.2, "upper_mark_eV": -3.6}, "Am 6d": {"electrons_per_atom": 1.1, "centre_eV": -4.61, "lower_mark_eV": -6.2, "upper_mark_eV": -3.0}, "Am 5f": {"electrons_per_atom": 6.1, "centre_eV": -0.6, "lower_mark_eV": -2.4, "upper_mark_eV": -0.1}, "V 3d": {"electrons_per_atom": 2.9, "centre_eV": -4.91, "lower_mark_eV": -6.1, "upper_mark_eV": -3.5}, "O 2p": {"electrons_per_atom": 4.8, "centre_eV": -3.95, "lower_mark_eV": -5.8, "upper_mark_eV": -2.5}}, "shares_within_0.3_eV_of_the_valence_band_top_percent": {"Am 5f": 89, "O 2p": 7, "V 3d": 2, "the rest": 1}, "shares_within_0.3_eV_of_the_conduction_band_bottom_percent": {"Am 5f": 90, "O 2p": 5, "V 3d": 3, "Am 6d": 1, "the rest": 2}, "shares_of_the_highest_filled_state_percent": {"Am 5f": 85, "O 2p": 11, "V 3d": 1, "Am 6d": 1, "the rest": 2}, "shares_of_the_lowest_empty_state_percent": {"Am 5f": 90, "O 2p": 4, "V 3d": 3, "Am 6d": 1, "the rest": 2}}, "ground_state": {"method": "r²SCAN", "program": "our DFT code", "energy_above_hull_meV_per_atom": 1, "magnetic_order": "antiferromagnetic"}, "run_times": {"this_property": ["Our DFT code, r²SCAN single point with density of states (24 atoms, 108 k-points, 600-point k-mesh for the density of states, spin-polarised): 3.8 min on 16 vCPUs (Intel Xeon)."]}}